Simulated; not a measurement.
{"formula": "C10H6CaN4O4", "space_group": "I4_1/amd", "property": "relaxed structure and formation energy", "method": {"name": "r²SCAN+rVV10", "program": "dft", "known_error": "On molecular and organic crystals with hydrogen in our tests, none with a Hubbard U, it put 14 formation energies 0.1 eV per atom below their measured enthalpies, and made volumes 5% too small, on average. Its competing phases and elements may have used one too. Put on one zero, their energies agreed within 0.13 meV per atom in nine of ten, but about one magnetic run in fifty ended in another state."}, "notes": ["The hull is built from a list of measured and predicted phases of these elements, in the same method. Most of those were relaxed by a learned potential and then loosely by DFT, which in a few left the potential's cell as it was.", "The formation energy leaves out zero-point energy, which matters with so much hydrogen.", "An organic compound can lie far above the hull and still keep, since its bonds change only over high barriers.", "The groups are judged by their atoms' distances, and leave out bonds to metals.", "A label such as C1 counts that element's sites, in the structure's order.", "The formation energy is relative to fcc Ca, graphite, O₂ molecules, N₂ molecules and H₂ molecules.", "Our list of phases has no other structure of this formula, so none was compared.", "The gap in r²SCAN+rVV10 is typically 20 to 30% too narrow, by our tests."], "values": {"formation_energy_eV_per_atom": -0.509, "energy_above_hull_meV_per_atom": 218, "cohesive_energy_eV_per_atom": 5.46, "band_gap_eV": 3.35, "gap_is_direct": true, "least_direct_gap_eV": 3.35, "density_g_per_cm3": 1.77, "volume_Å3_per_atom": 10.71, "magnetic_order": "none", "covalent_groups_of_non_metals_per_formula_unit": {"C5H3N2O2": 2}, "dimensions_of_bonding": 2, "is_polar": false, "nearest_neighbours_Å": {"C–H": 1.08, "C–O": 1.25, "C–N": 1.33, "Ca–O": 2.35}, "neighbours": {"Ca": "4 O at 2.35 Å and 4 N at 2.67 Å", "C1": "2 O at 1.25 Å (126° apart) and 1 C at 1.52 Å", "C2": "2 N at 1.33 Å (126° apart) and 1 C at 1.52 Å", "C3": "1 H at 1.08 Å and 2 C at 1.39 Å (C–C–C 117°)", "C4": "1 H at 1.08 Å, 1 N at 1.34 Å and 1 C at 1.39 Å (N–C–C 121°)", "O": "1 C at 1.25 Å and 1 Ca at 2.35 Å", "N": "2 C at 1.33 and 1.34 Å (117° apart) and 1 Ca at 2.67 Å", "H1 and H2": "1 C at 1.08 Å"}, "lowest_mixture_of_other_formulas": [{"formula": "C3H6N6", "space_group": "P2_1/c", "share_of_atoms": 0.3, "formation_energy_eV_per_atom": -0.23}, {"formula": "C", "share_of_atoms": 0.28}, {"formula": "NH4CH2O2N", "space_group": "Ibam", "share_of_atoms": 0.22, "formation_energy_eV_per_atom": -0.731, "structure_is_from": "the Materials Project"}, {"formula": "CaCO3", "space_group": "Pnma", "share_of_atoms": 0.2, "formation_energy_eV_per_atom": -2.484, "structure_is_from": "the Materials Project"}], "energy_above_that_mixture_meV_per_atom": 218}, "structure": {"origin_choice": 2, "cell": {"a": 6.495, "c": 25.402}, "sites": [["Ca", "4a", 0, 0.75, 0.125], ["C", "8e", 0, 0.25, 0.1081], ["C", "8e", 0, 0.25, 0.168], ["C", "8e", 0, 0.25, 0.2727], ["C", "16h", 0, 0.0676, 0.2444], ["O", "16h", 0, 0.0782, 0.0857], ["N", "16h", 0, 0.0668, 0.1917], ["H", "8e", 0, 0.25, 0.3153], ["H", "16h", 0, 0.0802, 0.7358]], "relaxed_in": "r²SCAN+rVV10", "before_relaxation": {"source": "a measured one from the Crystallography Open Database", "space_group": "I4_1/amd", "origin_choice": 2, "cell": {"a": 6.531, "c": 25.734}, "sites": [["Ca", "4a", 0, 0.75, 0.125], ["C", "8e", 0, 0.25, 0.1092], ["C", "8e", 0, 0.25, 0.1685], ["C", "8e", 0, 0.25, 0.2715], ["C", "16h", 0, 0.0694, 0.244], ["O", "16h", 0, 0.0801, 0.0873], ["N", "16h", 0, 0.0673, 0.1918], ["H", "8e", 0, 0.25, 0.3077], ["H", "16h", 0, 0.0542, 0.7381]]}}, "measured": ["Measured at 294 K: a = 6.531 Å and c = 25.734 Å (Zhang et al., Acta Crystallographica E, 2009; COD 2222724). The relaxed volume is 2.4% smaller. In the measured cell, the relaxed fractional coordinates put every atom but H within 0.05 Å of its measured place, and every H within 0.20 Å. A measured place of H is often rough, above all where it was found with X-rays, which hardly see H and put it too near the atom that it is bonded to."], "notes_on_the_results": {"notes": ["DFT reaches this structure both by itself and after a learned potential has taken the relaxation's first steps. No distortion of lower symmetry was looked for, except any that an order of spins or orbitals brings, so the crystal may be unstable against one.", "The strongest bonds, judged by their lengths, form layers, and the shortest contact between those is O–H at 2.40 Å. Between atoms other than H it is C–C at 3.26 Å.", "No moments survive from a start with parallel spins.", "The band gap is direct, at a point near k = (0.43, 0.43, 0). The valence bands are as high at a point near k = (0.5, 0.3, 0.5), to within 0.01 eV. Here k is in the reciprocal axes of the conventional cell."]}, "run_times": {"relaxation_and_ground_state": ["The learned potential PET-MAD, first guess at the structure, which DFT may not use (50 atoms): 12 s on 4 vCPUs (Intel Xeon).", "r²SCAN+rVV10 single point, 2 runs (50 atoms, 25 k-points, spin-polarised): 11 to 14 s each on 16 vCPUs (AMD EPYC).", "r²SCAN+rVV10 relaxation, 4 runs (50 atoms): from 10 s (3×3×3 k-mesh, 4 steps) to 28 s (25 k-points, 9 steps) on 16 vCPUs (AMD EPYC), summing to 68 s.", "r²SCAN+rVV10 single point with band energies, 2 runs (50 atoms, 25 k-points): 12 s (bands at 17 k-points) and 13 s (bands at 27 k-points) on 16 vCPUs (AMD EPYC).", "Together these used 32 vCPU-minutes."]}}